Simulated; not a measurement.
{"formula": "IrSb3", "space_group": "Im-3", "property": "Seebeck coefficient against doping and temperature", "of": {"carriers": "electrons"}, "method": {"name": "Boltzmann equation at a constant relaxation time, on r²SCAN's bands with spin–orbit coupling", "program": "The DFT code and BoltzTraP2 26.3.1", "known_error": "In our tests on 18 doped crystals with gaps under 1 eV in r²SCAN, it missed 76 measured coefficients by 24 μV/K in the median, and nine in ten by under 100."}, "notes": ["BoltzTraP2 interpolated the bands from 80 k-points that symmetry leaves distinct, and misses further points near the edges by about 3 meV.", "In an intermetallic compound of a transition metal, HSE06 can make the gap far too wide.", "The undoped values hang on the gap, and the coefficient above all on the assumption that electrons and holes have the same relaxation time. At 300 K they hold only for a perfect crystal, since a real one's defects can outnumber so few carriers.", "Each mass is that of one parabolic band with as many electrons and the same conductivity or Seebeck coefficient. Those are of the electrons alone, and count the undoped crystal's own among them.", "While one sign of carrier conducts, the coefficient depends on how the relaxation time changes with energy, and not on its length. The second set of values has scattering in proportion to the density of states, which in doped crystals missed measurements by more, nearly always falling short, and sometimes had the wrong sign.", "Doping only moves the Fermi level in the static crystal's bands, which is crude at 10²¹ per cm³. Phonon drag and polarons are left out, and whether the crystal can be so doped or so heated isn't calculated."], "caution": "Some of these results are doubtful; see the notes after them.", "structure": {"cell": {"a": 9.327}, "sites": [["Ir", "8c", 0.25, 0.25, 0.25], ["Sb", "24g", 0, 0.1534, 0.3397]], "relaxed_in": "r²SCAN", "starting_structure": "a measured one from the Crystallography Open Database"}, "values": {"net_doping_per_cm3": [1e+18, 1e+19, 1e+20, 1e+21], "seebeck_coefficient_microvolt_per_K": {"300 K": [-348, -172, -82, -58], "600 K": [-424, -318, -178, -100], "900 K": [51, -348, -262, -137]}, "seebeck_coefficient_with_scattering_by_density_of_states_microvolt_per_K": {"300 K": [-275, -103, -1, 64], "600 K": [15, -197, -50, 53], "900 K": [210, 91, -102, 19]}, "conductivity_over_relaxation_time_1e18_per_ohm_m_s": {"300 K": [0.14, 1.3, 9.2, 32], "600 K": [0.097, 0.83, 6.2, 29], "900 K": [0.34, 0.54, 4.2, 26]}, "undoped_seebeck_coefficient_microvolt_per_K": {"300 K": 248, "600 K": 149, "900 K": 126}, "undoped_seebeck_coefficient_with_scattering_by_density_of_states_microvolt_per_K": {"300 K": 598, "600 K": 307, "900 K": 196}, "undoped_conductivity_over_relaxation_time_1e18_per_ohm_m_s": {"300 K": 0.00054, "600 K": 0.058, "900 K": 0.39}, "undoped_carriers_of_each_sign_per_cm3": {"300 K": 1100000000000000.0, "600 K": 1.6e+17, "900 K": 1.6e+18}, "fermi_level_above_the_conduction_band_bottom_eV": {"300 K": [-0.04, 0.04, 0.17, 0.29], "600 K": [-0.16, -0.04, 0.11, 0.27], "900 K": [-0.28, -0.16, 0.02, 0.24]}, "conductivity_mass_in_electron_masses": {"300 K": [0.2, 0.22, 0.31, 0.88], "600 K": [0.32, 0.34, 0.46, 0.98], "900 K": [0.58, 0.59, 0.68, 1.1]}, "seebeck_mass_in_electron_masses": {"300 K": [0.32, 0.35, 0.62, 2.0], "600 K": [0.56, 0.59, 0.86, 1.8], "900 K": [0.99, 1.0, 1.2, 1.8]}, "highest_power_factor_over_relaxation_time_1e10_W_per_m_K2_s": {"300 K": 12, "600 K": 29, "900 K": 48}, "doping_at_that_power_factor_per_cm3": {"300 K": 7e+20, "600 K": 8e+20, "900 K": 1e+21}, "seebeck_coefficient_at_that_power_factor_microvolt_per_K": {"300 K": -67, "600 K": -110, "900 K": -137}, "with_a_coefficient_of_at_least_100_microvolt_per_K": {"highest_power_factor_over_relaxation_time_1e10_W_per_m_K2_s": {"300 K": 4.9}, "doping_at_that_power_factor_per_cm3": {"300 K": 4e+19}, "seebeck_coefficient_at_that_power_factor_microvolt_per_K": {"300 K": -100}}, "gap_of_these_bands_eV": 0.37}, "ground_state": {"method": "r²SCAN", "program": "dft", "energy_above_hull_meV_per_atom": 0, "magnetic_order": "none"}, "notes_on_the_results": {"notes": ["The undoped crystal's own electrons and holes change the coefficient by 10 μV/K or more up to 10¹⁸ per cm³ at 600 K and up to 10¹⁹ at 900 K, and the second set's often at heavier doping and lower temperature too. Those values, of which some even have their sign reversed, hang on the gap, and on giving electrons and holes the same relaxation time. HSE06 gives these bands a gap of 0.70 eV.", "The bands have a gap of 0.37 eV, against a gap of 0.36 eV without spin–orbit coupling.", "Within 0.3 eV of their bottom, the conduction bands have minima at Γ (one valley, shared by 2 bands), at Γ (one valley, 0.14 eV higher) and at P (2 valleys, 0.26 eV higher). Valleys with a barrier of under 15 meV between them count as one.", "The highest power factor is sought among the dopings of 10¹⁷ to 10²¹ per cm³ that give the coefficient the carriers' own sign, and leave the Fermi level within 0.5 eV of the gap. At 900 K it is still rising at one of those limits. At 300 K its coefficient is under 100 μV/K in size, so the carriers' own conduction of heat would leave a poor thermoelectric.", "The remaining notes are on the crystal's structure and ground state.", "In r²SCAN, a gap as narrow as this crystal's is often half the real one, or less."]}, "run_times": {"this_property": ["r²SCAN+SOC single point with band energies, 4 runs (16 atoms, 4×4×4 k-mesh): from 19 s (bands at 11 k-points) to 47 s (bands at 50 k-points) on 16 vCPUs (AMD EPYC), summing to 2.1 min.", "BoltzTraP2, band interpolation and Boltzmann transport (16 atoms, 11 bands, 80 irreducible k-points): 6 s on 4 vCPUs (AMD EPYC).", "BoltzTraP2, band interpolation and search for valleys (16 atoms, 11 bands, 80 irreducible k-points): 4 s on 4 vCPUs (AMD EPYC).", "Together these used 34 vCPU-minutes."]}}